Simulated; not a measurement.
{"formula": "MnV2O4", "space_group": "Fd-3m", "property": "relaxed structure and ground state", "method": {"name": "r²SCAN", "program": "dft", "in_general": "The crystal is relaxed with density functional theory in a plane-wave PAW code, using r²SCAN, a meta-GGA functional, with spin. DFT starts from a learned potential's guess (PET-MAD or PET-OMat) where that lies near the starting structure, and from the starting structure too where the guess goes far. A few collinear magnetic orders are tried wherever a moment survives, and the relaxation keeps the starting symmetry unless such an order lowers it. All this is at 0 K, for perfectly ordered crystals, without zero-point energy, spin–orbit coupling, a Hubbard U or long-range dispersion forces."}, "caution": "Some of these results are doubtful; see the notes after them.", "values": {"volume_Å3_per_atom": 10.85, "density_g_per_cm3": 4.83, "formation_energy_eV_per_atom": -2.477, "cohesive_energy_eV_per_atom": 5.9, "band_gap_eV": 0.22, "least_direct_gap_eV": 0.54, "magnetic_order": "ferrimagnetic", "net_spin_moment_μB_per_formula_unit": 3.0, "largest_atomic_spin_moment_μB": 3.88}, "structure": {"origin_choice": 2, "cell": {"a": 8.469}, "sites": [["Mn", "8a", 0.125, 0.125, 0.125], ["V", "16d", 0.5, 0.5, 0.5], ["O", "32e", 0.2619, 0.2619, 0.2619]], "relaxed_in": "r²SCAN", "starting_structure": "a measured one from the Crystallography Open Database", "before_relaxation": {"space_group": "Fd-3m", "origin_choice": 2, "cell": {"a": 8.52}, "sites": [["Mn", "8a", 0.125, 0.125, 0.125], ["V", "16d", 0.5, 0.5, 0.5], ["O", "32e", 0.2633, 0.2633, 0.2633]]}}, "measured": ["Measured at an unlisted temperature: a = 8.520 Å (Comptes Rendus Hebdomadaires des Seances de l'Academie des Sciences 255, 2244, 1962; COD 9014940). The relaxed volume is 1.8% smaller. In the measured cell, the relaxed fractional coordinates put every atom within 0.03 Å of its measured place."], "notes_on_the_results": {"notes": ["Relaxed MnV₂O₄: space group Fd-3m, 14 atoms in the primitive cell, 10.85 Å³ per atom, 4.83 g/cm³", "Neighbours: Mn has 4 O at 2.01 Å [MnO₄ tetrahedron]. V has 6 O at 2.02 Å [VO₆ octahedron, angles 84 to 96°]. O has 1 Mn at 2.01 Å and 3 V at 2.02 Å. The shortest V–V distance is 2.99 Å, Mn–V 3.51 Å and Mn–Mn 3.67 Å.", "Formation energy: −2.477 eV per atom, from antiferromagnetic δ-Mn (space group Im-3m, lower in r²SCAN than its usual form), bcc V (space group Im-3m) and O₂ molecules.", "Magnetism: undecided, since the states that were compared may fill their orbitals differently. The results here are for the one that ends lowest, which is ferrimagnetic, with a net moment of 3.00 μB per formula unit (μ₀M = 0.460 T). Spins are opposed in half of the V–V pairs at 2.99 Å and in 3/4 of the Mn–V pairs at 3.51 Å. The moments within atomic spheres, whose radii are about 0.4 of each atom's shortest bond and so grow with it, are Mn 3.88; V 1.52 and −1.42; O 0.05 and 0.02 μB.", "This is the lowest state found from 11 collinear starts. On the structure relaxed from parallel spins, rougher runs with fewer k-points give the states these energies in meV per Mn or V atom, by the share of pairs that are opposed: this order (half of V–V at 3.00 Å and 3/4 of Mn–V at 3.52 Å), −62; Mn opposed to V (none of V–V at 3.00 Å and all of Mn–V at 3.52 Å), −49; 7/12 of V–V at 3.00 Å and 3/8 of Mn–V at 3.52 Å, −46; parallel, 0. With each relaxed and with the full k-points, this state lies 65 meV per Mn or V atom below parallel spins. The list leaves out further states, from −28 up.", "This order drops a symmetry axis through the V ions, whose partly filled d level can then take a filling of its orbitals that parallel spins may have missed. So its difference from parallel spins may not be a coupling of the spins and isn't counted as one, and the order is in doubt.", "This order strains the crystal by up to 0.5% and shifts atoms by up to 0.02 Å, which is averaged out in the structure above. Before that averaging, Mn has 4 O (3 at 2.00 and 1 at 2.04 Å).", "Band gap (r²SCAN): 0.22 eV, indirect, from L to a point near k = (0.76, 0.53, 0.15). Both edges belong to the minority spin. The least direct gap within one spin is 0.54 eV, at a point near k = (0.93, 0.48, 0.04). Here k is in the reciprocal axes of the conventional cell."], "on_the_method": {"caveats": ["This order drops a symmetry axis through the V ions, whose partly filled d level can then take a filling of its orbitals that parallel spins may have missed. So its difference from parallel spins may not be a coupling of the spins and isn't counted as one, and the order is in doubt."]}}, "run_times": {"this_calculation": ["r²SCAN single point, 8 runs (14 atoms, spin-polarised): from 4 s (4×4×4 k-mesh) to 29 s (6×6×6 k-mesh) on 4 vCPUs, summing to 71 s.", "r²SCAN single point, 2 runs (28 atoms, spin-polarised): 39 s (108 k-points) and 52 s (64 k-points, light settings) on 16 vCPUs.", "r²SCAN relaxation, 3 runs (spin-polarised): from 6 s (14 atoms, 5×5×5 k-mesh, 5 steps) to 38 s (28 atoms, 64 k-points, 8 steps) on 16 vCPUs (AMD EPYC), summing to 51 s.", "r²SCAN single point, 6 runs (spin-polarised, light settings): from 16 s (14 atoms, 5×5×5 k-mesh) to 59 s (28 atoms, 64 k-points) on 4 vCPUs, summing to 2.8 min.", "r²SCAN single point (28 atoms, 64 k-points, spin-polarised, light settings): 19 s on 16 vCPUs (AMD EPYC).", "r²SCAN single point with band energies, 2 runs (14 atoms, 6×6×6 k-mesh, spin-polarised): 8 s (bands at 50 k-points) and 9 s (bands at 102 k-points) on 16 vCPUs (AMD EPYC).", "r²SCAN single point with band energies (14 atoms, 6×6×6 k-mesh, bands at 11 k-points, spin-polarised): 16 s on 4 vCPUs (AMD EPYC).", "Together these used 65 vCPU-minutes."]}}